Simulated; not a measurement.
{"material": "amorphous Ga₂₄Sb₁₂Se₆₄", "family": "infrared chalcogenide glasses", "design": {"base": "Se", "second": "Ga", "second_percent": 24, "third": "Sb", "third_percent": 12, "fourth": null, "fourth_percent": 0}, "nominal_atomic_percent": {"Ga": 24.0, "Sb": 12.0, "Se": 64.0}, "method": "One cell of this glass. A learned potential (a NEP) made a melt of about 100 atoms at 1400 K. The DFT code then cooled it on r²SCAN+rVV10's own forces, from 1200 to 300 K at 14 K/ps under 0.3 GPa, at Γ, with large-core PAW datasets, a cutoff of 300 eV, a smearing of 0.15 eV, steps of 10 fs and a loose convergence of the electrons. It then relaxed the atoms and the volume at 0 K, with its usual datasets. One cell's values scatter about the glass's. The load was chosen to bring six trial glasses near their measured densities when a learned potential cooled them. So fast a quench leaves more disorder than a real glass has, and the composition may really crystallise or unmix. The DFT code calculated the cells in r²SCAN+rVV10 at Γ, without spin. A cell counts as relaxed if no force is over 0.15 eV/Å. A learned potential proposes how the ions follow a strain or a field, and directions in which it slides are pinned. That can leave one cell's modulus a fifth too high. The moduli are Voigt's averages, an upper bound. Neighbours are counted within 0.4 Å of the sum of their covalent radii but not across four-membered rings, and their means are over the atoms. The mean bond length averages each kind of bond's median. The formation energy is from the elements' crystals, in the same build and at the same cutoff but on their own k-meshes, with no correction. The electrons' responses are plain r²SCAN's. ε∞ and the Born charges are by perturbation theory, on a shifted 2×2×2 mesh. The spectrum is the DFT code's, of independent electrons on a 2×2×2 mesh, with the empty bands raised by HSE06's shift. Tauc's line is fitted where α is 100,000 to 400,000 per cm. The index is at 1550 nm, from that spectrum alone. The index leaves out the defects' absorption, below the Tauc gap or under 0.25 eV in r²SCAN. From that cut up to the foot of the range of Tauc's fit, or to 0.2 eV above the cut if that is higher, ε₂ is capped by a curve of Tauc's form, (1 − cut/E)², which is scaled to meet the spectrum there, so that ε₂ falls to zero with no step. That shape is a choice. The cut, and the share of ε₂ that the cap keeps, are the whole glass's. A nearly gapless cell's index can be a fifth from the others'.", "check_against_measurements": "None of these values has been checked against measurements.", "atoms_in_the_cell": {"Ga": 24, "Sb": 12, "Se": 64}, "density_g_per_cm3": 4.797, "youngs_modulus_gpa": null, "mean_coordination": 2.92, "mean_bond_length_angstrom": 2.494, "formation_energy_ev_per_atom": -0.389, "static_dielectric_constant": 18.0, "refractive_index": 2.767, "tauc_gap_ev": 1.601, "bulk_modulus_gpa": null, "shear_modulus_gpa": null, "electronic_dielectric_constant": 7.934, "hse06_gap_between_levels_at_gamma_ev": 1.768, "failures": [], "structure_relaxed_by_dft": {"cubic_cell_side_angstrom": 14.152, "positions_angstrom": {"Ga": [[5.018, 4.554, 7.2], [2.505, 8.514, 1.23], [10.141, 5.013, 13.565], [2.959, 9.572, 5.679], [8.064, 4.631, 1.824], [10.181, 2.969, 4.466], [9.006, 13.559, 4.783], [3.814, 11.79, 13.339], [13.023, 3.436, 5.668], [9.372, 8.486, 0.791], [2.563, 6.678, 9.706], [10.853, 11.898, 7.801], [1.087, 8.692, 4.424], [3.528, 8.755, 12.2], [10.35, 9.09, 12.06], [1.195, 11.714, 11.392], [1.631, 0.887, 12.819], [13.275, 9.172, 9.915], [12.586, 0.155, 10.156], [2.154, 5.267, 5.815], [3.594, 1.762, 6.517], [7.19, 3.885, 13.061], [3.623, 12.618, 4.407], [7.77, 6.145, 5.6]], "Sb": [[2.803, 5.412, 13.32], [12.472, 13.623, 4.646], [6.603, 12.741, 7.305], [8.405, 12.441, 12.021], [12.211, 5.201, 10.357], [6.885, 9.564, 5.27], [8.076, 8.417, 8.596], [1.314, 2.902, 9.027], [5.121, 0.574, 1.528], [12.015, 11.621, 13.842], [7.221, 1.588, 9.884], [7.544, 11.302, 1.454]], "Se": [[1.331, 6.268, 3.709], [3.541, 6.488, 7.394], [0.137, 4.932, 7.023], [1.616, 11.954, 5.572], [8.801, 11.006, 8.771], [5.795, 9.172, 7.652], [3.914, 3.731, 5.071], [5.686, 2.705, 11.698], [1.555, 12.7, 13.601], [4.423, 2.67, 8.561], [5.601, 13.358, 13.513], [7.274, 5.035, 7.631], [8.214, 0.533, 6.723], [13.363, 12.666, 2.616], [3.284, 6.507, 2.348], [11.163, 7.963, 10.071], [4.614, 7.111, 10.936], [12.117, 4.248, 3.467], [11.921, 8.002, 3.766], [2.997, 11.247, 7.392], [2.199, 0.682, 10.468], [2.992, 13.596, 2.319], [0.465, 1.857, 4.741], [6.19, 7.284, 4.263], [12.368, 5.309, 12.885], [10.931, 3.002, 6.693], [1.521, 7.703, 13.208], [10.508, 11.703, 5.352], [8.956, 0.738, 11.651], [7.086, 12.968, 3.366], [13.705, 1.877, 13.382], [5.847, 13.527, 9.645], [0.402, 12.92, 9.414], [4.984, 0.102, 5.523], [1.277, 1.019, 6.799], [9.286, 7.975, 6.324], [12.953, 2.529, 9.623], [8.595, 5.583, 11.72], [9.065, 9.746, 2.775], [9.884, 6.228, 1.487], [6.104, 5.158, 0.608], [8.124, 8.859, 12.927], [10.877, 14.106, 8.578], [9.782, 4.227, 10.151], [4.472, 9.607, 0.163], [9.07, 2.95, 0.254], [1.488, 4.919, 11.018], [11.634, 8.869, 14.125], [12.32, 0.096, 12.551], [3.432, 2.13, 14.035], [4.609, 10.41, 3.997], [0.784, 4.285, 0.483], [2.142, 2.848, 1.759], [1.065, 8.324, 8.868], [0.99, 9.85, 2.326], [13.836, 10.069, 12.09], [13.143, 8.929, 5.529], [3.478, 10.922, 11.028], [11.211, 6.06, 4.823], [13.138, 11.022, 8.251], [9.442, 12.771, 0.316], [10.823, 11.445, 11.442], [7.988, 3.977, 4.137], [10.407, 0.819, 3.358]]}}, "notes_on_the_results": {"why_null": "Values of youngs_modulus_gpa, bulk_modulus_gpa and shear_modulus_gpa that aren't known to be sound are left out."}, "run_times": ["melt and quench on a learned NEP in LAMMPS, and an anneal on PET-MAD-S 1.6, of which only 4 hot melts are used here, 6 runs (100 atoms): 1,305 to 1,489 s each on 4 vCPUs (AMD EPYC).", "r²SCAN+rVV10 dynamics in the DFT code, for one of a quench's four stages, 16 runs (100 atoms): 181 to 305 s each on one H100.", "r²SCAN+rVV10 relaxation, 4 runs (100 atoms): 75 to 209 s each on 8 vCPUs (AMD EPYC, Intel Xeon).", "r²SCAN optical spectrum and HSE06 levels in the DFT code, 4 runs (100 atoms): 204 to 439 s each on 16 vCPUs (Intel Xeon).", "r²SCAN+rVV10 elastic constants in the DFT code, with the ions' moves proposed by the learned potential PET-MAD-S 1.6, 4 runs (100 atoms): 213 to 583 s each on 16 vCPUs (AMD EPYC, Intel Xeon).", "r²SCAN response to a field in the DFT code, 4 runs (100 atoms): 20 to 24 s each on one H100.", "r²SCAN+rVV10 force constants in the DFT code, along moves proposed by the learned potential PET-MAD-S 1.6, 4 runs (100 atoms): 116 to 391 s each on 16 vCPUs (AMD EPYC, Intel Xeon)."]}